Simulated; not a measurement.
{"formula": "C6H6ClNO2S", "space_group": "Cc", "property": "band gap", "method": {"name": "HSE06, without phonons or spin–orbit coupling, but for the values that name the coupling", "program": "dft", "known_error": "In our tests on crystals of molecules or rare-gas atoms, HSE06's gap was 2 to 4.6 eV narrower than our G₀W₀'s and 3.8 narrower than one measured band gap, though 0.3 above one edge of absorption."}, "notes": ["HSE06's band edges were sought on its k-mesh, at points where the ground state's bands lie at or near their edges, and where its own levels pointed to a narrower gap. So a place that symmetry doesn't fix is usually taken from those bands, and is only rough.", "Coordinates of k are in the reciprocal axes of the conventional cell."], "values": {"band_gap_eV": 5.01, "gap_type": "direct", "valence_top_at": "near k = (0, 0.67, 0)", "conduction_bottom_at": "near k = (0, 0.67, 0)", "least_direct_gap_eV": 5.01, "band_gap_with_spin_orbit_eV": 5.01}, "structure": {"cell": {"a": 7.021, "b": 14.392, "c": 7.429, "beta": 92.93}, "sites": [["C", "4a", 0, 0.0423, 0], ["C", "4a", -0.0002, 0.0539, 0.4891], ["C", "4a", 0.1602, 0.0927, 0.9555], ["C", "4a", 0.1605, 0.1001, 0.4338], ["C", "4a", 0.3217, 0.0456, 0.9015], ["C", "4a", 0.322, 0.0506, 0.3905], ["H", "4a", 0.0589, 0.2596, 0.7018], ["H", "4a", 0.1628, 0.1751, 0.4228], ["H", "4a", 0.3032, 0.2556, 0.73], ["H", "4a", 0.3768, 0.4208, 0.5441], ["H", "4a", 0.3749, 0.4073, 0.024], ["H", "4a", 0.4479, 0.0864, 0.3484], ["O", "4a", 0.3077, 0.2436, 0.0988], ["O", "4a", 0.4592, 0.2637, 0.5275], ["N", "4a", 0.1762, 0.2652, 0.788], ["S", "4a", 0.1503, 0.2152, 0.9789], ["Cl", "4a", 0.0253, 0.3948, 0.3463]], "relaxed_in": "r²SCAN+rVV10", "starting_structure": "a measured one from the Crystallography Open Database"}, "ground_state": {"method": "r²SCAN+rVV10", "program": "dft", "energy_above_hull_meV_per_atom": 291, "band_gap_eV": 4.23, "magnetic_order": "none"}, "notes_on_the_results": {"notes": ["The valence bands are as high at Γ, to within 0.01 eV.", "The conduction bands are as low at the zone-boundary point k = (0, 1, 0), to within 0.01 eV.", "Spin–orbit coupling doesn't change the gap in r²SCAN on this structure, and so is taken not to change HSE06's.", "The remaining notes are on the crystal's structure and ground state.", "Its volume ends 6% smaller than in the measured structure from which it began. The calculation leaves out thermal and zero-point expansion."]}, "run_times": {"this_property": ["HSE06 single point with band energies (34 atoms, 3×3×3 k-mesh, bands at 6 k-points): 26 s on 16 vCPUs (AMD EPYC).", "r²SCAN single point (34 atoms, 36 k-points): 35 s on 4 vCPUs (Intel Xeon).", "r²SCAN single point (34 atoms, 108 k-points): 12 s on 16 vCPUs (AMD EPYC).", "r²SCAN single point with band energies, 2 runs (34 atoms, 36 k-points): 7 s (bands at 21 k-points) and 14 s (bands at 68 k-points) on 16 vCPUs (AMD EPYC).", "r²SCAN+SOC single point with band energies (34 atoms, 36 k-points, with a search for the band edges over many further k-points): 79 s on 16 vCPUs (AMD EPYC).", "Together these used 39 vCPU-minutes.", "Of these, the runs added for a study of the band edges with spin–orbit coupling (methods run: r²SCAN, r²SCAN+SOC) used 32 vCPU-minutes.", "A calculation may also rest on runs that weren't added for it."]}}